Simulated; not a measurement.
{"formula": "BaSnS3", "space_group": "Pnma", "property": "Seebeck coefficient against doping and temperature", "of": {"carriers": "electrons"}, "method": {"name": "Boltzmann equation at a constant relaxation time, on r²SCAN's bands with spin–orbit coupling and without rVV10", "program": "The DFT code and BoltzTraP2 26.3.1", "known_error": "In our only tests with gaps over 1 eV in r²SCAN, on three oxides and TiCoSb, whose gaps reach 2.2 eV, it fell short of all 14 measured coefficients, typically by a third. Our checks add no k-points between the lines that a note describes, so a value can occasionally be off by several times what they show, above all where many bands cross near an edge, as in a supercell."}, "notes": ["Each mass is that of one parabolic band with as many electrons and the same conductivity or Seebeck coefficient. Those are of the electrons alone, and count the undoped crystal's own among them.", "The values without an axis are for grains of all orientations side by side.", "While one sign of carrier conducts, the coefficient depends on how the relaxation time changes with energy, and not on its length. The second set of values has scattering in proportion to the density of states, which in doped crystals missed measurements by more, nearly always falling short, and sometimes had the wrong sign.", "The highest power factor is sought among the dopings of 10¹⁷ to 10²¹ per cm³ that give the coefficient the carriers' own sign, and leave the Fermi level within 0.5 eV of the gap.", "Doping only moves the Fermi level in the static crystal's bands, which is crude at 10²¹ per cm³. Phonon drag and polarons are left out, and whether the crystal can be so doped or so heated isn't calculated.", "The remaining notes are on the crystal's structure and ground state.", "The gap in r²SCAN+rVV10 is typically 20 to 30% too narrow, by our tests."], "caution": "Some of these results are doubtful; see the notes after them.", "structure": {"cell": {"a": 8.533, "b": 3.933, "c": 14.56}, "sites": [["Ba", "4c", 0.0775, 0.25, 0.174], ["Sn", "4c", 0.3322, 0.25, 0.9427], ["S", "4c", 0.21, 0.25, 0.7903], ["S", "4c", 0.3387, 0.25, 0.5025], ["S", "4c", 0.4719, 0.25, 0.1011]], "relaxed_in": "r²SCAN+rVV10", "starting_structure": "a calculated one from the Materials Project"}, "values": {"net_doping_per_cm3": [1e+18, 1e+19, 1e+20, 1e+21], "seebeck_coefficient_microvolt_per_K": {"300 K": [-550, -353, -166, -26], "600 K": [-624, -426, -230, -58], "900 K": [-623, -465, -268, -88]}, "seebeck_coefficient_with_scattering_by_density_of_states_microvolt_per_K": {"300 K": [-504, -309, -135, -17], "600 K": [-598, -400, -209, -38], "900 K": [-622, -442, -246, -58]}, "seebeck_coefficient_by_axis_microvolt_per_K": {"a": {"300 K": [-550, -353, -162, -9], "600 K": [-611, -412, -214, -51], "900 K": [-485, -451, -256, -105]}, "b": {"300 K": [-556, -359, -172, -28], "600 K": [-631, -433, -237, -57], "900 K": [-647, -468, -271, -80]}, "c": {"300 K": [-518, -321, -133, -21], "600 K": [-593, -395, -202, null], "900 K": [-642, -456, -264, -142]}}, "conductivity_over_relaxation_time_1e18_per_ohm_m_s": {"300 K": [0.037, 0.37, 3.6, 27], "600 K": [0.034, 0.34, 3.3, 27], "900 K": [0.033, 0.31, 3.1, 26]}, "conductivity_over_relaxation_time_by_axis_1e18_per_ohm_m_s": {"a": {"300 K": [0.016, 0.16, 1.6, 8.0], "600 K": [0.014, 0.14, 1.3, 8.1], "900 K": [0.014, 0.12, 1.2, 8.5]}, "b": {"300 K": [0.08, 0.8, 7.9, 69], "600 K": [0.077, 0.77, 7.6, 67], "900 K": [0.077, 0.73, 7.2, 62]}, "c": {"300 K": [0.014, 0.14, 1.2, 4.9], "600 K": [0.01, 0.1, 0.91, 5.7], "900 K": [0.0088, 0.083, 0.79, 6.7]}}, "undoped_seebeck_coefficient_microvolt_per_K": {"600 K": -254, "900 K": -191}, "undoped_seebeck_coefficient_with_scattering_by_density_of_states_microvolt_per_K": {"600 K": -644, "900 K": -470}, "undoped_seebeck_coefficient_by_axis_microvolt_per_K": {"a": {"600 K": 581, "900 K": 432}, "b": {"600 K": -622, "900 K": -459}, "c": {"600 K": -878, "900 K": -593}}, "undoped_conductivity_over_relaxation_time_1e18_per_ohm_m_s": {"600 K": 0.00014, "900 K": 0.01}, "undoped_conductivity_over_relaxation_time_by_axis_1e18_per_ohm_m_s": {"a": {"600 K": 0.00014, "900 K": 0.0094}, "b": {"600 K": 0.00026, "900 K": 0.019}, "c": {"600 K": 2.9e-05, "900 K": 0.0019}}, "undoped_carriers_of_each_sign_per_cm3": {"600 K": 2600000000000000.0, "900 K": 2.1e+17}, "fermi_level_above_the_conduction_band_bottom_eV": {"300 K": [-0.1, -0.04, 0.03, 0.24], "600 K": [-0.26, -0.14, -0.01, 0.24], "900 K": [-0.43, -0.25, -0.06, 0.23]}, "conductivity_mass_in_electron_masses": {"300 K": [0.76, 0.77, 0.79, 1.0], "600 K": [0.84, 0.84, 0.86, 1.1], "900 K": [0.91, 0.91, 0.92, 1.1]}, "seebeck_mass_in_electron_masses": {"300 K": [1.5, 1.5, 1.5, 0.87], "600 K": [1.4, 1.4, 1.3, 0.99], "900 K": [1.2, 1.2, 1.2, 1.0]}, "highest_power_factor_over_relaxation_time_1e10_W_per_m_K2_s": {"300 K": 9.9, "600 K": 19, "900 K": 27}, "doping_at_that_power_factor_per_cm3": {"300 K": 1e+20, "600 K": 2e+20, "900 K": 3e+20}, "seebeck_coefficient_at_that_power_factor_microvolt_per_K": {"300 K": -152, "600 K": -170, "900 K": -172}, "gap_of_these_bands_eV": 1.17}, "ground_state": {"method": "r²SCAN+rVV10", "program": "dft", "energy_above_hull_meV_per_atom": 0, "magnetic_order": "none"}, "notes_on_the_results": {"notes": ["The undoped crystal's own electrons and holes change the coefficient by 10 μV/K or more up to 10¹⁸ per cm³ at 900 K, and the second set's often at heavier doping and lower temperature too. Those values hang on the gap, and on giving electrons and holes the same relaxation time. r²SCAN usually makes a gap too narrow.", "The bands have a gap of 1.17 eV, against a gap of 1.17 eV without spin–orbit coupling.", "The sums count the calculated bands' states within 1.2 eV of the band edges, with BoltzTraP2's limit on the Fermi function's argument (fd._FD_XMAX) set to 60. For the second set, our script finds the mean squared velocity at each energy in bins of 0.005 meV, on up to eight randomly shifted k-meshes.", "BoltzTraP2 interpolated the bands from 729 k-points that symmetry leaves distinct, and misses further points near the edges by about 1 meV. The crystal's lattice planes lie up to 14.6 Å apart, so each k-point near a band edge was put on a line of 16 across the zone, at right angles to those planes. As a check, the sums were repeated with lines of half as many, and with a Fourier series that is smoother from one line to the next, each time with other random shifts. That changes the given tables of Seebeck coefficients and conductivities by 5% or less, with a coefficient's size taken as at least 86 μV/K and at most 500. Any that it changes by over 5%, or doesn't give, is null, as is an axis's coefficient wherever its conductivity is. So is any mass or power factor that rests on one, or itself changes by over 10%, or whose best doping isn't settled.", "The undoped values hang on the gap, and the coefficient above all on the assumption that electrons and holes have the same relaxation time. At 600 K they hold only for a perfect crystal, since a real one's defects can outnumber so few carriers. At 300 K so few carriers cross the gap that they aren't given."]}, "run_times": {"this_property": ["r²SCAN single point, 2 runs (20 atoms): 16 s (20 k-points) and 21 s (84 k-points) on 4 vCPUs (AMD EPYC).", "r²SCAN single point with band energies, 2 runs (20 atoms, 20 k-points): 7 s (bands at 25 k-points) and 12 s (bands at 46 k-points) on 16 vCPUs (AMD EPYC).", "r²SCAN single point with band energies (20 atoms, 20 k-points, bands at 7 k-points): 9 s on 4 vCPUs (AMD EPYC).", "r²SCAN+SOC single point with band energies, 6 runs (20 atoms, 20 k-points): from 38 s (bands at 24 k-points) to 5.8 min (bands at 170 k-points) on 16 vCPUs, summing to 12 min.", "BoltzTraP2, band interpolation and Boltzmann transport, 3 runs (20 atoms, 18 bands): from 10 s (386 irreducible k-points) to 21 s (729 irreducible k-points) on 4 vCPUs (AMD EPYC), summing to 46 s.", "Together these used 3.4 vCPU-hours."]}}